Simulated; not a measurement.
{"formula": "Cu2NiSnSe4", "space_group": "C2", "property": "band gap", "method": {"name": "HSE06, without phonons or spin–orbit coupling", "program": "dft", "known_error": "In our tests on 44 magnetic insulators of 3d metals, HSE06 missed the measured gap, mostly an edge of absorption, by 0.7 eV on average, and was usually too wide."}, "notes": ["Whether the gap is direct is judged in the zone of the magnetic cell, which is twice as large as the crystal's primitive cell and folds its bands.", "HSE06 can open a false gap in a magnetic chalcogenide, pnictide or intermetallic compound of V, Cr, Fe, Co or Ni that is really a metal, or make a real gap far too wide: in one of our tests three times the measured one.", "HSE06 with spin–orbit coupling isn't set up here for magnets.", "Spin–orbit coupling, which is left out, may change this gap.", "The remaining notes are on the crystal's structure and ground state.", "Without a U, r²SCAN can turn an insulating sulfide or selenide with moments into a metal, as r²SCAN did GaV₄S₈ in our tests, though most such metals had no gap in HSE06 either.", "r²SCAN can give a metal moments that are too large, or that the real one lacks, and can choose the wrong order."], "structure": {"cell": {"a": 12.477, "b": 5.533, "c": 5.7, "beta": 115.2}, "sites": [["Cu", "4c", 0.2465, 0, 0.2379], ["Ni", "2a", 0, 0.5356, 0], ["Sn", "2b", 0, 0.0153, 0.5], ["Se", "4c", 0.1283, 0.2744, 0.9033], ["Se", "4c", 0.136, 0.7326, 0.3815]], "relaxed_in": "r²SCAN", "starting_structure": "a calculated one from the Alexandria database"}, "values": {"band_gap_eV": 0.64, "gap_type": "direct", "least_direct_gap_eV": 0.64, "band_gap_with_spin_orbit_eV": null}, "measured": ["Measured on Cu2NiSnSe4 (I-4): band gap 1.1 eV (powder, diffuse reflectance)."], "ground_state": {"method": "r²SCAN", "program": "dft", "energy_above_hull_meV_per_atom": 24, "band_gap_eV": 0.0, "band_gap_with_spin_orbit_eV": 0.0, "magnetic_order": "antiferromagnetic"}, "notes_on_the_results": {"notes": ["The structure was relaxed as a metal's, since r²SCAN leaves it no gap.", "The remaining notes are on the crystal's structure and ground state.", "The crystal's relaxation began in space group I-42m with 8 atoms in the primitive cell, and didn't keep that symmetry."]}, "run_times": {"this_property": ["HSE06 single point with band energies, 3 runs (16 atoms, 60 k-points, spin-polarised): from 2.3 min (bands at 5 k-points) to 2.4 min (bands at 8 k-points) on 32 vCPUs (AMD EPYC), summing to 7.2 min.", "PBEsol+U single point, 2 runs (16 atoms, 12 k-points, spin-polarised): 18 to 23 s each on 4 vCPUs (AMD EPYC).", "PBEsol+U search for the lowest filling of the orbitals (16 atoms, 12 k-points, spin-polarised, light settings): 84 s on 4 vCPUs (AMD EPYC).", "Together these used 4.0 vCPU-hours."]}}